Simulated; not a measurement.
{"formula": "La4NiIr", "space_group": "C2/m", "property": "magnetic ground state among collinear orders", "method": {"name": "r²SCAN", "program": "dft", "known_error": "On metals with no moment on V to Ni or in an f shell in our tests, it told rightly whether a magnet has a net moment or is an antiferromagnet in 4 of 7, gave moments to 7 of 18 that have no magnetic order, and made weak magnets' moments several times too large. Its competing phases and elements may have used any of our builds. Put on one zero, their energies agreed within 0.13 meV per atom in nine of ten, but about one magnetic run in fifty ended in another state."}, "notes": ["The moments are spins alone, and a site's is that within a sphere whose radius is about 0.4 of its atom's shortest bond.", "A label such as La1 counts that element's sites, in the structure's order.", "The polarisation is averaged over about 0.1 eV.", "The values leave out spin–orbit coupling."], "caution": "Some of these results are doubtful; see the notes after them.", "values": {"magnetic_order": "ferromagnetic", "kind_of_order_is_decided_in_this_method": false, "net_moment_μB_per_formula_unit": 0.73, "magnetisation_T": 0.044, "site_moments_μB": {"La1": 0.03}, "spin_polarisation_at_fermi_level_percent": 1, "list_of_orders": [{"order": "parallel spins", "energy_meV_per_magnetic_atom": 0}, {"order": "no moments", "energy_meV_per_magnetic_atom": 3.6}]}, "structure": {"cell": {"a": 12.617, "b": 4.271, "c": 7.318, "beta": 101.28}, "sites": [["La", "4i", 0.1206, 0, 0.3742], ["La", "4i", 0.3824, 0, 0.125], ["Ni", "2a", 0, 0, 0], ["Ir", "2d", 0, 0.5, 0.5]], "relaxed_in": "r²SCAN", "starting_structure": "a calculated one from the Alexandria database"}, "ground_state": {"method": "r²SCAN", "program": "dft", "energy_above_hull_meV_per_atom": 35}, "notes_on_the_results": {"notes": ["By their coarse meshes of k-points, the list's energies can be several meV off.", "The magnetic order is undecided, since the lowest states are too close to rank with confidence. One of them has no moments, and the values are for another. DFT often gives a metal weak moments that the real one lacks, so this one's may not be real.", "This is the lowest state found from ten collinear starts. The list's distances and energies, per La or Ni atom, are from rougher runs with fewer k-points, on the structure relaxed from parallel spins. With the two compared states relaxed and with the full k-points, the best other state lies 4.0 meV per La or Ni atom higher. Most of the moment lies outside the spheres of the atoms that count as magnetic, so these energies aren't couplings between those atoms' spins.", "Its states at the Fermi level have no value with spin–orbit coupling, since the ground state and the further runs with it and without it don't all have the same net moment, which may or may not be the coupling's doing."]}}